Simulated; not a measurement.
{"formula": "LiVSeS", "space_group": "P6_3mc", "property": "band gap", "method": {"name": "HSE06, without phonons or spin–orbit coupling", "program": "dft", "known_error": "In our tests on 44 magnetic insulators of 3d metals, HSE06 missed the measured gap, mostly an edge of absorption, by 0.7 eV on average, and was usually too wide."}, "notes": ["Whether the gap is direct is judged in the zone of the magnetic cell, which is 4 times as large as the crystal's primitive cell and folds its bands.", "HSE06 can open a false gap in a magnetic chalcogenide, pnictide or intermetallic compound of V, Cr, Fe, Co or Ni that is really a metal, or make a real gap far too wide: in one of our tests three times the measured one.", "The remaining notes are on the crystal's structure and ground state.", "r²SCAN can choose the wrong magnetic order, or give one to a crystal that really has none."], "caution": "The crystal's structure or ground state is in some doubt; see the notes after the results.", "structure": {"cell": {"a": 3.407, "c": 13.024}, "sites": [["Li", "2a", 0, 0, 0], ["V", "2a", 0, 0, 0.2337], ["Se", "2b", "1/3", "2/3", 0.3561], ["S", "2b", "1/3", "2/3", 0.1233]], "relaxed_in": "r²SCAN", "starting_structure": "a calculated one from the Open Quantum Materials Database"}, "values": {"band_gap_eV": 1.39, "gap_type": "indirect", "least_direct_gap_eV": 1.56}, "ground_state": {"method": "r²SCAN", "program": "dft", "energy_above_hull_meV_per_atom": 55, "band_gap_eV": 0.43, "magnetic_order": "antiferromagnetic"}, "notes_on_the_results": {"notes": ["The remaining notes are on the crystal's structure and ground state.", "A non-collinear magnetic order, of which none was calculated, is likely to be lower.", "In its magnetic order, a distortion shifts atoms by up to 0.01 Å, which is averaged out in the structure that is given."]}, "run_times": {"this_property": ["HSE06 single point with band energies (32 atoms, 18 k-points, bands at 9 k-points, spin-polarised): 2.5 min on 32 vCPUs (Intel Xeon)."]}}